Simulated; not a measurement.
{"formula": "EuYIn2", "space_group": "P4/mmm", "property": "plasma frequency and Fermi velocity", "method": {"name": "r²SCAN", "program": "The DFT code and BoltzTraP2 26.3.1", "known_error": "In our tests on 28 metals, its plasma frequencies missed the measured ones by 13% in the median and were mostly too high, most of all in the magnets Fe and FeSn, at 1.7 and 2.6 times the measured."}, "notes": ["BoltzTraP2 interpolated the bands from 1069 irreducible k-points. The sums over the Fermi surface are at 300 K, without spin–orbit coupling. The plasma frequency is Drude's, unscreened. All electrons are taken to have one mean free path λ, which isn't calculated. Correlations that make electrons heavier are left out.", "These are the figures of the magnetic order that is given, and can change much with that order.", "The remaining notes are on the crystal's structure and ground state.", "r²SCAN puts Eu's filled 4f levels too high, which narrows the gap of a compound of divalent Eu or closes it, and its volume can be 5% too small.", "A non-collinear magnetic order, of which none was calculated, may be lower.", "r²SCAN can choose the wrong magnetic order in a metal."], "caution": "The crystal's structure or ground state is in some doubt; see the notes after the results.", "structure": {"cell": {"a": 3.839, "c": 7.694}, "sites": [["Eu", "1a", 0, 0, 0], ["Y", "1b", 0, 0, 0.5], ["In", "2h", 0.5, 0.5, 0.2675]], "relaxed_in": "r²SCAN", "starting_structure": "a calculated one from the Alexandria database"}, "values": {"plasma_frequency_eV": 3.5, "rms_fermi_velocity_1e5_m_per_s": 4.28, "resistivity_times_mean_free_path_1e-16_ohm_m2": 19.7, "lowest_plasma_frequency_eV": 2.99, "highest_plasma_frequency_eV": 3.73, "resistivity_times_mean_free_path_along_best_axis_1e-16_ohm_m2": 17.9, "resistivity_times_mean_free_path_along_worst_axis_1e-16_ohm_m2": 24.9}, "ground_state": {"method": "r²SCAN", "program": "dft", "energy_above_hull_meV_per_atom": 4, "magnetic_order": "antiferromagnetic", "kind_of_order_is_decided_in_this_method": false}, "notes_on_the_results": {"notes": ["The plasma frequency is 3.73 eV in the ab plane and 2.99 along c, with a root mean square of 3.50. On their own k-mesh, these sums have 0.72 states per eV and atom at the Fermi level.", "The resistivity times λ is 17.9 × 10⁻¹⁶ Ω m² in the ab plane and 24.9 along c, with a harmonic mean of 19.7.", "The remaining notes are on the crystal's structure and ground state.", "Learned potentials relaxed some other structures of this formula and put them higher, and DFT didn't calculate them, so one may still be lower.", "The magnetic order is undecided, since the lowest states are too close to rank with confidence.", "In its magnetic order, a distortion strains the crystal by up to 0.4%, which is averaged out in the structure that is given."]}, "run_times": {"this_property": ["r²SCAN single point with band energies, 8 runs (8 atoms, 864 k-points, spin-polarised): from 21 s (bands at 320 k-points) to 71 s (bands at 535 k-points) on 16 vCPUs, summing to 6.0 min.", "BoltzTraP2, band interpolation and Boltzmann transport, 4 runs (8 atoms, 28 bands): from 8 s (72 irreducible k-points) to 20 s (1,069 irreducible k-points) on 4 vCPUs (Intel Xeon), summing to 53 s.", "Together these used 99 vCPU-minutes."]}}